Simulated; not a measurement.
{"formula": "La(CN2)F", "space_group": "Cmcm", "property": "point defect", "of": {"defect": "interstitial F"}, "method": {"name": "HSE06 supercell at one k-point, with the atoms held where r²SCAN left them after a search in PBEsol, and corrected for its size", "program": "VASP 6.6.1, with our DFT code for the band gap and the permittivities, and pydefect 0.10.1 for the correction", "known_error": "This sort of defect wasn't checked systematically, but donors' levels deeper than 0.1 eV were 0.3 eV from measured ones on average, and anion vacancies' 0.5 eV."}, "notes": ["Charges from +1 to −1 were calculated, in a supercell of 80 atoms whose images lie 11.0 Å apart. There, at one mean-value k-point, away from Γ, VASP relaxed nine defect structures with PBEsol, and then, with r²SCAN, the best at each charge that the defect held. A relaxation stops, often at its first step in the second functional, once it is predicted to gain under 4 meV more in the first or 8 meV in the second, and that gain is counted. One that runs out of steps may have up to 50 meV left. The size correction (after Kumagai and Oba) uses a static permittivity of 11.8 to 19.0 by axis.", "Each charge's spin was chosen at a k-point that splits degenerate levels, and in PBEsol unless another came close there, so a higher one may be the true one. Only its likeliest places were calculated, so a lower one may have been missed. Only the nearest neighbours are listed, so longer bonds may be left out.", "The remaining notes are on the crystal's structure and ground state.", "The gap in r²SCAN is typically 20 to 30% too narrow, by our tests."], "caution": "Some of these results are doubtful; see the notes after them.", "structure": {"cell": {"a": 3.877, "b": 8.736, "c": 7.84}, "sites": [["La", "4c", 0, 0.2774, 0.25], ["C", "4a", 0, 0, 0], ["N", "8f", 0, 0.1316, 0.5525], ["F", "4c", 0, 0.5822, 0.25]], "relaxed_in": "r²SCAN", "starting_structure": "a calculated one from the Materials Project"}, "values": {"host_band_gap_eV": 3.95, "stable_charges": [0, -1], "transition_levels": [{"charges": "0/-1", "above_valence_band_eV": 0.2, "below_conduction_band_eV": 3.75}]}, "ground_state": {"method": "r²SCAN", "program": "our DFT code", "energy_above_hull_meV_per_atom": 0, "magnetic_order": "none"}, "notes_on_the_results": {"notes": ["VASP then ran HSE06 on three of the defect's structures and on the perfect cell, with the atoms held. Those are the states that were stable in r²SCAN or might become so, and the hybrid hasn't tested any other charge. The valence-band top is the perfect cell's highest level, moved by r²SCAN's step from its k-point to the true top, and the gap of 4.0 eV is HSE06's by our DFT code.", "As the Fermi level rises through the gap, the defect's charge goes from 0 to −1. (0/−1) lies 0.20 eV above the valence-band top and 3.75 eV below the conduction-band bottom. No positive state was found to be stable in the gap (though the crossing (+1/0) lies only 0.13 eV inside the valence band).", "Counting from the valence-band top, the study from r²SCAN's energies, in the same gap, has (0/−1) at 0.28 eV.", "At a charge of −1, it has 2 La at 2.19 to 2.46 Å, 1 F at 2.21 Å, 2 C at 2.34 Å and 2 N at 2.56 Å, and one F atom has moved 1.1 Å away from it. At a charge of 0, with one unpaired electron and 73% of the atoms' spin on two N, it has 3 N at 2.21 to 2.69 Å, 3 La at 2.37 to 2.67 Å, 1 F at 2.53 Å and 1 C at 2.54 Å, and one N atom has moved 1.5 Å away from it.", "At a charge of +1, HSE06 leaves a force of 1.4 eV/Å, net of any in the perfect cell, on an atom of a localised state that misses being stable by 0.13 eV, so that state might gain up to some tenths of an eV by relaxing.", "Much of the conduction-band bottom lies on La, whose 4f levels r²SCAN misplaces, so the defect's levels are less sure than usual. Not every starting structure settled in the search for a distortion that traps a hole at a charge of −1, so a lower state at a charge of 0 may have been missed.", "HSE06 often makes so wide a gap too narrow, by a few tenths of an eV or, in the widest, by over 2 eV, so levels may lie further from one edge or both than is given, and one just inside the true gap may be missed."]}, "run_times": {"this_property": ["Our DFT code, r²SCAN single point (10 atoms, 80 k-points): 5 s on 4 vCPUs (AMD EPYC).", "Our DFT code, HSE06 single point with band energies (10 atoms, 75 k-points, bands at 1 k-point): 33 s on 16 vCPUs (AMD EPYC).", "Our DFT code, r²SCAN single point with band energies (10 atoms, 144 k-points, bands at 4 k-points): 6 s on 4 vCPUs (AMD EPYC).", "Our DFT code, r²SCAN DFPT Γ-point phonons, permittivity and Born charges with their ground state (10 atoms, 80 k-points, further k-points of its own for the field's response): 18 s on 16 vCPUs (AMD EPYC).", "pydefect, finite-size charge corrections, 23 runs: 2 to 4 s each on 4 vCPUs (AMD EPYC), summing to 72 s.", "Its runs, timed or not, include those on the perfect crystal, and the semilocal search for the defect's structures."]}}